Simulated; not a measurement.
{"series": "on α-cristobalite SiO₂(101) with 4.9 single silanols per nm²: first MEt₃ binds at O–H and loses Et as C₂H₆; and in this step NH₃ replaces the grafted group's Et with NH₂, releasing C₂H₆", "what_changes": "the central atom M", "about": "These values are gathered from the members' own records, and the series may have further members that aren't given here. A pair of members is compared in the methods that have both. The methods disagree on it if two put it in opposite orders, each by more than any stated margin, and it's otherwise too close to tell if one is within that margin. Signs are counted likewise. A percentage is null where the mean size is within the margin. Agreement between methods doesn't show that they're right.", "quantities": [{"quantity": "the barrier from the lowest earlier minimum on the surface to the saddle, in eV", "methods_and_checks": ["Plane-wave PAW DFT on slabs in the DFT code, with no zero-point terms. A learned potential proposed the structures, r²SCAN+rVV10 converged them, and any other method is a single point on those. This sort of step missed our check against measurements. Against 4 measured apparent activation energies, of silanes with silica's OH and of water with Al–CH₃, with zero-point terms added, r²SCAN+rVV10 was off by 0.27 eV on average (31% of their mean size), and too low in 2. On the same structures the error was 0.26 eV (30%) in HSE06-D3(BJ), 0.28 eV (33%) in rev-vdW-DF2, 0.48 eV (56%) in RPBE. Of 5 differences over 0.3 eV between those cases, r²SCAN+rVV10 had the right sign in 3, and was off by 0.45 eV (55%) on average. One reference was measured in supercritical CO₂, and one is our slope through two measured rates. No barrier of a metal precursor, or on a nitride, was checked. As a rough test of energies, one molecule's ligand exchanges in r²SCAN+rVV10 released this share of a whole cycle's measured heat, which includes the film's condensation: 72% for Al₂O₃. RPBE has no dispersion term, so can put a state that dispersion binds, as it does a large adsorbed molecule, far too high. The methods' agreement is therefore also counted without it. A value “on a cluster” is a hybrid's on the slab, corrected to the named method on a cluster that is cut from it, and so isn't independent of that hybrid's."], "members": [{"member": "Al", "r²SCAN+rVV10": 0.75, "CCSD(T) on a cluster": 0.98, "HSE06-D3(BJ)": 0.87, "rev-vdW-DF2": 0.76, "RPBE": 0.97, "ωB97M-V": 0.95}, {"member": "Ga", "r²SCAN+rVV10": 1.15, "CCSD(T) on a cluster": 1.4, "HSE06-D3(BJ)": 1.27, "rev-vdW-DF2": 1.14, "RPBE": 1.34, "ωB97M-V": 1.37}], "agreement": {"margin": 0.03, "all methods but CCSD(T) on a cluster and RPBE": {"on_each_member's_sign": {"agree": 2, "disagree": 0}, "on_each_pair's_order": {"agree": 1, "disagree": 0}}, "all methods": {"on_each_member's_sign": {"agree": 2, "disagree": 0}, "on_each_pair's_order": {"agree": 1, "disagree": 0}}, "HSE06-D3(BJ) against r²SCAN+rVV10": {"on_each_member's_sign": {"agree": 2, "disagree": 0}, "on_each_pair's_order": {"agree": 1, "disagree": 0}, "mean_difference": 0.12, "mean_absolute_difference_as_percent_of_the_mean_size": 12.6, "mean_absolute_difference_in_changes_between_members_as_percent_of_their_mean_size": 0.0}, "rev-vdW-DF2 against r²SCAN+rVV10": {"on_each_member's_sign": {"agree": 2, "disagree": 0}, "on_each_pair's_order": {"agree": 1, "disagree": 0}, "mean_difference": 0.0, "mean_absolute_difference_as_percent_of_the_mean_size": 1.1, "mean_absolute_difference_in_changes_between_members_as_percent_of_their_mean_size": 5.0}, "ωB97M-V against r²SCAN+rVV10": {"on_each_member's_sign": {"agree": 2, "disagree": 0}, "on_each_pair's_order": {"agree": 1, "disagree": 0}, "mean_difference": 0.21, "mean_absolute_difference_as_percent_of_the_mean_size": 22.1, "mean_absolute_difference_in_changes_between_members_as_percent_of_their_mean_size": 5.0}, "CCSD(T) on a cluster against r²SCAN+rVV10": {"on_each_member's_sign": {"agree": 2, "disagree": 0}, "on_each_pair's_order": {"agree": 1, "disagree": 0}, "mean_difference": 0.24, "mean_absolute_difference_as_percent_of_the_mean_size": 25.3, "mean_absolute_difference_in_changes_between_members_as_percent_of_their_mean_size": 5.0}, "RPBE against r²SCAN+rVV10": {"on_each_member's_sign": {"agree": 2, "disagree": 0}, "on_each_pair's_order": {"agree": 1, "disagree": 0}, "mean_difference": 0.205, "mean_absolute_difference_as_percent_of_the_mean_size": 21.6, "mean_absolute_difference_in_changes_between_members_as_percent_of_their_mean_size": 7.5}}}, {"quantity": "the largest rise on the whole way from the reactants to the products, any desorption included, in eV", "methods_and_checks": ["Plane-wave PAW DFT on slabs in the DFT code, with no zero-point terms. A learned potential proposed the structures, r²SCAN+rVV10 converged them, and any other method is a single point on those. This sort of step missed our check against measurements. Against 4 measured apparent activation energies, of silanes with silica's OH and of water with Al–CH₃, with zero-point terms added, r²SCAN+rVV10 was off by 0.27 eV on average (31% of their mean size), and too low in 2. On the same structures the error was 0.26 eV (30%) in HSE06-D3(BJ), 0.28 eV (33%) in rev-vdW-DF2, 0.48 eV (56%) in RPBE. Of 5 differences over 0.3 eV between those cases, r²SCAN+rVV10 had the right sign in 3, and was off by 0.45 eV (55%) on average. One reference was measured in supercritical CO₂, and one is our slope through two measured rates. No barrier of a metal precursor, or on a nitride, was checked. As a rough test of energies, one molecule's ligand exchanges in r²SCAN+rVV10 released this share of a whole cycle's measured heat, which includes the film's condensation: 72% for Al₂O₃. RPBE has no dispersion term, so can put a state that dispersion binds, as it does a large adsorbed molecule, far too high. The methods' agreement is therefore also counted without it. A value “on a cluster” is a hybrid's on the slab, corrected to the named method on a cluster that is cut from it, and so isn't independent of that hybrid's."], "members": [{"member": "Al", "r²SCAN+rVV10": 0.75, "CCSD(T) on a cluster": 0.98, "HSE06-D3(BJ)": 0.87, "rev-vdW-DF2": 0.76, "RPBE": 0.97, "ωB97M-V": 0.95}, {"member": "Ga", "r²SCAN+rVV10": 1.15, "CCSD(T) on a cluster": 1.4, "HSE06-D3(BJ)": 1.27, "rev-vdW-DF2": 1.14, "RPBE": 1.34, "ωB97M-V": 1.37}], "agreement": {"margin": 0.03, "all methods but CCSD(T) on a cluster and RPBE": {"on_each_member's_sign": {"agree": 2, "disagree": 0}, "on_each_pair's_order": {"agree": 1, "disagree": 0}}, "all methods": {"on_each_member's_sign": {"agree": 2, "disagree": 0}, "on_each_pair's_order": {"agree": 1, "disagree": 0}}, "HSE06-D3(BJ) against r²SCAN+rVV10": {"on_each_member's_sign": {"agree": 2, "disagree": 0}, "on_each_pair's_order": {"agree": 1, "disagree": 0}, "mean_difference": 0.12, "mean_absolute_difference_as_percent_of_the_mean_size": 12.6, "mean_absolute_difference_in_changes_between_members_as_percent_of_their_mean_size": 0.0}, "rev-vdW-DF2 against r²SCAN+rVV10": {"on_each_member's_sign": {"agree": 2, "disagree": 0}, "on_each_pair's_order": {"agree": 1, "disagree": 0}, "mean_difference": 0.0, "mean_absolute_difference_as_percent_of_the_mean_size": 1.1, "mean_absolute_difference_in_changes_between_members_as_percent_of_their_mean_size": 5.0}, "ωB97M-V against r²SCAN+rVV10": {"on_each_member's_sign": {"agree": 2, "disagree": 0}, "on_each_pair's_order": {"agree": 1, "disagree": 0}, "mean_difference": 0.21, "mean_absolute_difference_as_percent_of_the_mean_size": 22.1, "mean_absolute_difference_in_changes_between_members_as_percent_of_their_mean_size": 5.0}, "CCSD(T) on a cluster against r²SCAN+rVV10": {"on_each_member's_sign": {"agree": 2, "disagree": 0}, "on_each_pair's_order": {"agree": 1, "disagree": 0}, "mean_difference": 0.24, "mean_absolute_difference_as_percent_of_the_mean_size": 25.3, "mean_absolute_difference_in_changes_between_members_as_percent_of_their_mean_size": 5.0}, "RPBE against r²SCAN+rVV10": {"on_each_member's_sign": {"agree": 2, "disagree": 0}, "on_each_pair's_order": {"agree": 1, "disagree": 0}, "mean_difference": 0.205, "mean_absolute_difference_as_percent_of_the_mean_size": 21.6, "mean_absolute_difference_in_changes_between_members_as_percent_of_their_mean_size": 7.5}}}, {"quantity": "the saddle's energy from the gas, in eV", "methods_and_checks": ["Plane-wave PAW DFT on slabs in the DFT code, with no zero-point terms. A learned potential proposed the structures, r²SCAN+rVV10 converged them, and any other method is a single point on those. This sort of step missed our check against measurements. Against 4 measured apparent activation energies, of silanes with silica's OH and of water with Al–CH₃, with zero-point terms added, r²SCAN+rVV10 was off by 0.27 eV on average (31% of their mean size), and too low in 2. On the same structures the error was 0.26 eV (30%) in HSE06-D3(BJ), 0.28 eV (33%) in rev-vdW-DF2, 0.48 eV (56%) in RPBE. Of 5 differences over 0.3 eV between those cases, r²SCAN+rVV10 had the right sign in 3, and was off by 0.45 eV (55%) on average. One reference was measured in supercritical CO₂, and one is our slope through two measured rates. No barrier of a metal precursor, or on a nitride, was checked. As a rough test of energies, one molecule's ligand exchanges in r²SCAN+rVV10 released this share of a whole cycle's measured heat, which includes the film's condensation: 72% for Al₂O₃. RPBE has no dispersion term, so can put a state that dispersion binds, as it does a large adsorbed molecule, far too high. The methods' agreement is therefore also counted without it. A value “on a cluster” is a hybrid's on the slab, corrected to the named method on a cluster that is cut from it, and so isn't independent of that hybrid's."], "members": [{"member": "Al", "r²SCAN+rVV10": -0.29, "CCSD(T) on a cluster": -0.03, "HSE06-D3(BJ)": -0.22, "rev-vdW-DF2": -0.23, "RPBE": 0.15, "ωB97M-V": -0.05}, {"member": "Ga", "r²SCAN+rVV10": 0.15, "CCSD(T) on a cluster": 0.41, "HSE06-D3(BJ)": 0.24, "rev-vdW-DF2": 0.22, "RPBE": 0.61, "ωB97M-V": 0.42}], "agreement": {"margin": 0.03, "all methods but CCSD(T) on a cluster and RPBE": {"on_each_member's_sign": {"agree": 2, "disagree": 0}, "on_each_pair's_order": {"agree": 1, "disagree": 0}}, "all methods": {"on_each_member's_sign": {"agree": 1, "disagree": 1}, "on_each_pair's_order": {"agree": 1, "disagree": 0}}, "HSE06-D3(BJ) against r²SCAN+rVV10": {"on_each_member's_sign": {"agree": 2, "disagree": 0}, "on_each_pair's_order": {"agree": 1, "disagree": 0}, "mean_difference": 0.08, "mean_absolute_difference_as_percent_of_the_mean_size": 36.4, "mean_absolute_difference_in_changes_between_members_as_percent_of_their_mean_size": 4.5}, "rev-vdW-DF2 against r²SCAN+rVV10": {"on_each_member's_sign": {"agree": 2, "disagree": 0}, "on_each_pair's_order": {"agree": 1, "disagree": 0}, "mean_difference": 0.065, "mean_absolute_difference_as_percent_of_the_mean_size": 29.5, "mean_absolute_difference_in_changes_between_members_as_percent_of_their_mean_size": 2.3}, "ωB97M-V against r²SCAN+rVV10": {"on_each_member's_sign": {"agree": 2, "disagree": 0}, "on_each_pair's_order": {"agree": 1, "disagree": 0}, "mean_difference": 0.255, "mean_absolute_difference_as_percent_of_the_mean_size": 115.9, "mean_absolute_difference_in_changes_between_members_as_percent_of_their_mean_size": 6.8}, "CCSD(T) on a cluster against r²SCAN+rVV10": {"on_each_member's_sign": {"agree": 1, "disagree": 0, "too_close_to_tell": 1}, "on_each_pair's_order": {"agree": 1, "disagree": 0}, "mean_difference": 0.26, "mean_absolute_difference_as_percent_of_the_mean_size": 118.2, "mean_absolute_difference_in_changes_between_members_as_percent_of_their_mean_size": 0.0}, "RPBE against r²SCAN+rVV10": {"on_each_member's_sign": {"agree": 1, "disagree": 1}, "on_each_pair's_order": {"agree": 1, "disagree": 0}, "mean_difference": 0.45, "mean_absolute_difference_as_percent_of_the_mean_size": 204.5, "mean_absolute_difference_in_changes_between_members_as_percent_of_their_mean_size": 4.5}}}, {"quantity": "the adsorption energy, in eV", "methods_and_checks": ["Plane-wave PAW DFT on slabs in the DFT code, with no zero-point terms. A learned potential proposed the structures, r²SCAN+rVV10 converged them, and any other method is a single point on those. This sort of step missed our check against measurements. Against 4 measured apparent activation energies, of silanes with silica's OH and of water with Al–CH₃, with zero-point terms added, r²SCAN+rVV10 was off by 0.27 eV on average (31% of their mean size), and too low in 2. On the same structures the error was 0.26 eV (30%) in HSE06-D3(BJ), 0.28 eV (33%) in rev-vdW-DF2, 0.48 eV (56%) in RPBE. Of 5 differences over 0.3 eV between those cases, r²SCAN+rVV10 had the right sign in 3, and was off by 0.45 eV (55%) on average. One reference was measured in supercritical CO₂, and one is our slope through two measured rates. No barrier of a metal precursor, or on a nitride, was checked. As a rough test of energies, one molecule's ligand exchanges in r²SCAN+rVV10 released this share of a whole cycle's measured heat, which includes the film's condensation: 72% for Al₂O₃. RPBE has no dispersion term, so can put a state that dispersion binds, as it does a large adsorbed molecule, far too high. The methods' agreement is therefore also counted without it. A value “on a cluster” is a hybrid's on the slab, corrected to the named method on a cluster that is cut from it, and so isn't independent of that hybrid's."], "members": [{"member": "Al", "note": "In its adsorbed state a bond of the surface's own has already changed.", "r²SCAN+rVV10": -1.04, "CCSD(T) on a cluster": -1.02, "HSE06-D3(BJ)": -1.09, "rev-vdW-DF2": -0.99, "RPBE": -0.83, "ωB97M-V": -1.0}, {"member": "Ga", "note": "In its adsorbed state a bond of the surface's own has already changed.", "r²SCAN+rVV10": -1.01, "CCSD(T) on a cluster": -0.99, "HSE06-D3(BJ)": -1.03, "rev-vdW-DF2": -0.92, "RPBE": -0.73, "ωB97M-V": -0.95}], "agreement": {"margin": 0.03, "all methods but CCSD(T) on a cluster and RPBE": {"on_each_member's_sign": {"agree": 2, "disagree": 0}, "on_each_pair's_order": {"agree": 0, "disagree": 0, "too_close_to_tell": 1}}, "all methods": {"on_each_member's_sign": {"agree": 2, "disagree": 0}, "on_each_pair's_order": {"agree": 0, "disagree": 0, "too_close_to_tell": 1}}, "HSE06-D3(BJ) against r²SCAN+rVV10": {"on_each_member's_sign": {"agree": 2, "disagree": 0}, "on_each_pair's_order": {"agree": 0, "disagree": 0, "too_close_to_tell": 1}, "mean_difference": -0.035, "mean_absolute_difference_as_percent_of_the_mean_size": 3.4, "mean_absolute_difference_in_changes_between_members_as_percent_of_their_mean_size": 100.0}, "rev-vdW-DF2 against r²SCAN+rVV10": {"on_each_member's_sign": {"agree": 2, "disagree": 0}, "on_each_pair's_order": {"agree": 0, "disagree": 0, "too_close_to_tell": 1}, "mean_difference": 0.07, "mean_absolute_difference_as_percent_of_the_mean_size": 6.8, "mean_absolute_difference_in_changes_between_members_as_percent_of_their_mean_size": 133.3}, "ωB97M-V against r²SCAN+rVV10": {"on_each_member's_sign": {"agree": 2, "disagree": 0}, "on_each_pair's_order": {"agree": 0, "disagree": 0, "too_close_to_tell": 1}, "mean_difference": 0.05, "mean_absolute_difference_as_percent_of_the_mean_size": 4.9, "mean_absolute_difference_in_changes_between_members_as_percent_of_their_mean_size": 66.7}, "CCSD(T) on a cluster against r²SCAN+rVV10": {"on_each_member's_sign": {"agree": 2, "disagree": 0}, "on_each_pair's_order": {"agree": 0, "disagree": 0, "too_close_to_tell": 1}, "mean_difference": 0.02, "mean_absolute_difference_as_percent_of_the_mean_size": 2.0, "mean_absolute_difference_in_changes_between_members_as_percent_of_their_mean_size": 0.0}, "RPBE against r²SCAN+rVV10": {"on_each_member's_sign": {"agree": 2, "disagree": 0}, "on_each_pair's_order": {"agree": 0, "disagree": 0, "too_close_to_tell": 1}, "mean_difference": 0.245, "mean_absolute_difference_as_percent_of_the_mean_size": 23.9, "mean_absolute_difference_in_changes_between_members_as_percent_of_their_mean_size": 233.3}}}, {"quantity": "the reaction energy, in eV", "methods_and_checks": ["Plane-wave PAW DFT on slabs in the DFT code, with no zero-point terms. A learned potential proposed the structures, r²SCAN+rVV10 converged them, and any other method is a single point on those. This sort of step missed our check against measurements. Against 4 measured apparent activation energies, of silanes with silica's OH and of water with Al–CH₃, with zero-point terms added, r²SCAN+rVV10 was off by 0.27 eV on average (31% of their mean size), and too low in 2. On the same structures the error was 0.26 eV (30%) in HSE06-D3(BJ), 0.28 eV (33%) in rev-vdW-DF2, 0.48 eV (56%) in RPBE. Of 5 differences over 0.3 eV between those cases, r²SCAN+rVV10 had the right sign in 3, and was off by 0.45 eV (55%) on average. One reference was measured in supercritical CO₂, and one is our slope through two measured rates. No barrier of a metal precursor, or on a nitride, was checked. As a rough test of energies, one molecule's ligand exchanges in r²SCAN+rVV10 released this share of a whole cycle's measured heat, which includes the film's condensation: 72% for Al₂O₃. RPBE has no dispersion term, so can put a state that dispersion binds, as it does a large adsorbed molecule, far too high. The methods' agreement is therefore also counted without it. A value “on a cluster” is a hybrid's on the slab, corrected to the named method on a cluster that is cut from it, and so isn't independent of that hybrid's."], "members": [{"member": "Al", "r²SCAN+rVV10": -1.33, "HSE06-D3(BJ)": -1.26, "rev-vdW-DF2": -1.3, "RPBE": -1.36, "ωB97M-V": -1.22}, {"member": "Ga", "r²SCAN+rVV10": -0.85, "HSE06-D3(BJ)": -0.79, "rev-vdW-DF2": -0.78, "RPBE": -0.91, "ωB97M-V": -0.72}], "agreement": {"margin": 0.03, "all methods but RPBE": {"on_each_member's_sign": {"agree": 2, "disagree": 0}, "on_each_pair's_order": {"agree": 1, "disagree": 0}}, "all methods": {"on_each_member's_sign": {"agree": 2, "disagree": 0}, "on_each_pair's_order": {"agree": 1, "disagree": 0}}, "HSE06-D3(BJ) against r²SCAN+rVV10": {"on_each_member's_sign": {"agree": 2, "disagree": 0}, "on_each_pair's_order": {"agree": 1, "disagree": 0}, "mean_difference": 0.065, "mean_absolute_difference_as_percent_of_the_mean_size": 6.0, "mean_absolute_difference_in_changes_between_members_as_percent_of_their_mean_size": 2.1}, "rev-vdW-DF2 against r²SCAN+rVV10": {"on_each_member's_sign": {"agree": 2, "disagree": 0}, "on_each_pair's_order": {"agree": 1, "disagree": 0}, "mean_difference": 0.05, "mean_absolute_difference_as_percent_of_the_mean_size": 4.6, "mean_absolute_difference_in_changes_between_members_as_percent_of_their_mean_size": 8.3}, "ωB97M-V against r²SCAN+rVV10": {"on_each_member's_sign": {"agree": 2, "disagree": 0}, "on_each_pair's_order": {"agree": 1, "disagree": 0}, "mean_difference": 0.12, "mean_absolute_difference_as_percent_of_the_mean_size": 11.0, "mean_absolute_difference_in_changes_between_members_as_percent_of_their_mean_size": 4.2}, "RPBE against r²SCAN+rVV10": {"on_each_member's_sign": {"agree": 2, "disagree": 0}, "on_each_pair's_order": {"agree": 1, "disagree": 0}, "mean_difference": -0.045, "mean_absolute_difference_as_percent_of_the_mean_size": 4.1, "mean_absolute_difference_in_changes_between_members_as_percent_of_their_mean_size": 6.3}}}]}